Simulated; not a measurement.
{"material": "amorphous Al₃₄La₂₆Hf₂₅Lu₁₅ oxide", "family": "amorphous high-κ oxides", "design": {"base": "Al", "second": "Lu", "second_percent": 15, "third": "Hf", "third_percent": 25, "fourth": "La", "fourth_percent": 26, "nitrogen": 0}, "nominal_atomic_percent": {"Al": 12.95, "Hf": 9.52, "La": 9.9, "Lu": 5.71, "O": 61.9}, "method": "One cell of this glass, which learned potentials quenched from the melt and DFT then relaxed. One cell's values scatter about the glass's. Springs kept the hot anions from pairing. So fast a quench leaves more disorder than a real glass has, and the composition may really crystallise or unmix. VASP then calculated the cells in r²SCAN+rVV10 at one k-point, without spin. A cell counts as relaxed if no force is over 0.15 eV/Å. A learned potential proposes how the ions follow a strain or a field, and directions in which it slides are pinned. That can leave one cell's modulus a fifth too high. The moduli are Voigt's averages, an upper bound. Neighbours are counted within 1.32 times the cation's usual distance to its three nearest anions, and their means are over the cations. The mean bond length averages each kind of bond's median. The formation energy is from the elements' crystals and molecules, whose runs had their own cutoff and k-meshes, with no correction. The electrons' responses are plain r²SCAN's. The spectrum is of independent electrons on a finer mesh, with the empty bands raised by HSE06's shift. Tauc's line is fitted where α is 30,000 to 200,000 per cm, and no gap is given where it ends well below the cells' lowest transitions. The index is at 633 nm, from ε∞ in a finite field, with that spectrum's dispersion.", "check_against_measurements": {"summary": "Against measurements on dense films and bulk glasses of oxides and oxynitrides, this method's mean error, and its root-mean-square error in a change, were: density 1% low and 5% (45 cases); Young's modulus 18% low and 21% (29 cases); index 1% high and 3% (34 cases); dielectric constant κ 3% low and 37% (76 cases); Tauc gap 13% low and 23% (31 cases, and 1 with no value). Over amorphous materials of all sorts, they were 1% high and 2% for 50 bond lengths, and 1% high and 13% for 53 coordination numbers. No formation energy or thermal conductivity was compared.", "properties": {"density": {"bar": "met", "least_change_taken_as_resolved": "12%"}, "Young's modulus": {"bar": "missed, with an error in a change of 21% (23% among films), against a bar of 11% and 64% for predicting no change", "least_change_taken_as_resolved": "26%"}, "refractive index": {"bar": "missed, with an error in a change of 4.1% among films, against a bar of 3.5% and 19% for predicting no change", "least_change_taken_as_resolved": "7%"}, "dielectric constant κ": {"bar": "missed, with an error in a change of 37% (45% among films), against a bar of 15% and 90% for predicting no change", "least_change_taken_as_resolved": "57%"}, "Tauc gap": {"bar": "missed, with an error in a change of 23%, against a bar of 9% and 39% for predicting no change", "least_change_taken_as_resolved": "26%"}, "mean bond length": {"bar": "missed, with an error in a change of 2.7% among films, against a bar of 2% and 22% for predicting no change", "least_change_taken_as_resolved": "4%"}, "mean coordination number": {"bar": "missed, with an error in a change of 13% (15% among films), against a bar of 10% and 69% for predicting no change", "least_change_taken_as_resolved": "17%"}}}, "atoms_in_the_cell": {"Al": 13, "Hf": 10, "La": 10, "Lu": 5, "O": 62}, "density_g_per_cm3": 6.681, "youngs_modulus_gpa": 116.555, "mean_coordination": 5.711, "mean_bond_length_angstrom": 2.156, "formation_energy_ev_per_atom": -3.599, "bulk_modulus_gpa": 85.875, "shear_modulus_gpa": 45.751, "failures": [], "structure_from_the_learned_potential": {"cubic_cell_side_angstrom": 11.041, "positions_angstrom": {"Al": [[6.168, 9.365, 1.273], [8.295, 4.104, 10.313], [6.9, 0.866, 1.861], [7.538, 9.978, 9.931], [7.133, 7.642, 3.529], [8.911, 4.9, 3.757], [5.054, 4.82, 10.359], [3.95, 4.965, 7.673], [7.423, 2.495, 4.457], [2.142, 9.739, 6.453], [4.555, 6.695, 2.613], [7.9, 1.722, 9.608], [6.655, 4.041, 1.877]], "Hf": [[7.238, 9.58, 6.358], [1.593, 2.608, 8.545], [9.458, 7.338, 5.394], [1.55, 1.558, 4.838], [4.647, 1.753, 10.767], [2.53, 10.594, 9.337], [1.736, 7.367, 8.415], [1.683, 10.979, 1.46], [4.423, 7.096, 5.661], [0.271, 5.634, 10.756]], "La": [[9.746, 10.56, 3.936], [4.294, 3.574, 4.738], [7.234, 4.598, 7.031], [10.157, 2.386, 1.701], [10.335, 10.937, 7.563], [4.101, 10.169, 3.828], [2.387, 3.771, 1.864], [0.247, 4.522, 6.144], [1.318, 7.173, 3.336], [5.118, 1.012, 7.236]], "Lu": [[6.988, 6.831, 0.183], [9.077, 7.151, 8.644], [5.361, 7.952, 8.764], [3.037, 7.846, 0.37], [10.533, 8.892, 0.254]], "O": [[8.625, 0.036, 6.001], [9.255, 5.837, 6.856], [6.031, 7.826, 6.62], [3.008, 6.193, 1.757], [0.906, 0.756, 9.087], [2.11, 6.209, 10.077], [1.428, 9.649, 10.842], [3.516, 0.135, 0.174], [7.378, 10.801, 0.557], [0.927, 6.588, 6.782], [3.388, 1.634, 9.081], [6.224, 3.422, 3.501], [2.99, 8.555, 5.456], [8.607, 2.507, 11.034], [0.643, 2.192, 6.782], [5.118, 4.263, 8.718], [10.446, 5.706, 4.242], [3.645, 6.712, 7.654], [3.349, 10.545, 7.445], [9.226, 5.57, 10.43], [11.012, 7.379, 9.509], [10.857, 1.557, 3.805], [3.645, 5.989, 4.124], [7.946, 6.279, 4.289], [3.994, 3.627, 0.093], [6.635, 9.847, 8.296], [5.443, 7.733, 3.978], [8.113, 3.288, 8.73], [9.122, 8.576, 7.021], [6.72, 4.529, 0.009], [1.859, 3.532, 4.285], [3.332, 8.653, 9.385], [8.726, 8.654, 10.194], [6.181, 8.863, 10.597], [7.436, 8.197, 1.898], [4.887, 6.538, 10.52], [8.699, 3.625, 4.962], [6.15, 1.425, 9.529], [10.714, 10.617, 1.645], [8.677, 0.233, 9.218], [2.59, 3.972, 7.332], [7.999, 1.322, 3.175], [7.075, 6.534, 8.972], [0.281, 7.197, 1.161], [2.253, 9.168, 2.379], [4.721, 8.293, 1.667], [5.786, 10.673, 2.436], [1.193, 9.294, 7.894], [5.998, 2.255, 1.244], [1.008, 10.726, 5.562], [8.047, 8.74, 4.595], [2.536, 0.798, 3.141], [6.396, 2.534, 5.931], [0.363, 4.447, 1.35], [5.935, 5.717, 2.072], [3.52, 1.544, 5.516], [5.02, 5.146, 6.242], [8.448, 4.268, 2.193], [0.507, 3.971, 9.439], [10.753, 8.446, 4.414], [1.316, 1.886, 0.976], [5.723, 10.537, 5.553]]}}, "structure_relaxed_by_dft": {"cubic_cell_side_angstrom": 11.025, "positions_angstrom": {"Al": [[6.161, 9.347, 1.259], [8.276, 4.12, 10.303], [6.886, 0.86, 1.863], [7.513, 9.997, 9.897], [7.133, 7.64, 3.525], [8.909, 4.886, 3.744], [5.021, 4.799, 10.352], [3.924, 4.962, 7.674], [7.43, 2.473, 4.475], [2.119, 9.714, 6.436], [4.559, 6.671, 2.609], [7.868, 1.749, 9.581], [6.649, 4.009, 1.877]], "Hf": [[7.239, 9.568, 6.343], [1.573, 2.599, 8.548], [9.462, 7.327, 5.378], [1.546, 1.574, 4.852], [4.624, 1.742, 10.755], [2.517, 10.581, 9.321], [1.732, 7.357, 8.402], [1.709, 10.963, 1.458], [4.422, 7.096, 5.652], [0.275, 5.612, 10.741]], "La": [[9.757, 10.555, 3.942], [4.296, 3.568, 4.745], [7.206, 4.617, 7.022], [10.15, 2.346, 1.663], [10.305, 10.907, 7.562], [4.093, 10.2, 3.847], [2.372, 3.739, 1.897], [0.227, 4.506, 6.147], [1.347, 7.153, 3.372], [5.118, 1.001, 7.24]], "Lu": [[6.969, 6.801, 0.203], [9.069, 7.153, 8.632], [5.346, 7.931, 8.749], [2.999, 7.816, 0.384], [10.513, 8.875, 0.28]], "O": [[8.601, 0.067, 5.985], [9.241, 5.844, 6.849], [6.052, 7.808, 6.597], [3.016, 6.142, 1.76], [0.889, 0.75, 9.073], [2.112, 6.148, 10.029], [1.41, 9.643, 10.824], [3.526, 0.098, 0.173], [7.351, 10.798, 0.54], [0.923, 6.591, 6.747], [3.367, 1.623, 9.081], [6.225, 3.391, 3.511], [2.98, 8.544, 5.435], [8.578, 2.514, 11.01], [0.635, 2.182, 6.776], [5.09, 4.24, 8.708], [10.441, 5.705, 4.224], [3.63, 6.709, 7.633], [3.329, 10.523, 7.426], [9.202, 5.59, 10.453], [11.009, 7.363, 9.514], [10.864, 1.581, 3.779], [3.638, 5.993, 4.125], [7.945, 6.269, 4.272], [3.969, 3.609, 0.115], [6.596, 9.871, 8.267], [5.442, 7.721, 3.963], [8.09, 3.315, 8.716], [9.124, 8.591, 7.005], [6.692, 4.505, 0.009], [1.861, 3.552, 4.332], [3.299, 8.632, 9.364], [8.737, 8.707, 10.123], [6.191, 8.844, 10.564], [7.454, 8.194, 1.895], [4.859, 6.519, 10.491], [8.702, 3.621, 4.962], [6.126, 1.425, 9.519], [10.708, 10.616, 1.665], [8.645, 0.265, 9.18], [2.563, 3.965, 7.339], [7.99, 1.305, 3.176], [7.067, 6.503, 8.95], [0.368, 7.184, 1.163], [2.285, 9.166, 2.385], [4.743, 8.237, 1.628], [5.778, 10.643, 2.433], [1.172, 9.277, 7.878], [5.979, 2.249, 1.249], [1.0, 10.718, 5.542], [8.052, 8.732, 4.586], [2.548, 0.859, 3.117], [6.391, 2.533, 5.945], [0.361, 4.419, 1.349], [5.931, 5.682, 2.076], [3.522, 1.524, 5.493], [4.994, 5.149, 6.239], [8.439, 4.24, 2.187], [0.456, 3.967, 9.41], [10.756, 8.446, 4.407], [1.343, 1.869, 0.911], [5.724, 10.528, 5.542]]}}, "run_times": ["melt and quench on the learned potential PET-MAD-S 1.6 (with VASP's single points, to correct its pressure), 6 runs (97 to 102 atoms): 5,426 to 6,473 s each on 4 vCPUs (AMD EPYC).", "r²SCAN+rVV10 relaxation in VASP, 6 runs (97 to 102 atoms): 920 to 6,415 s each on 16 vCPUs (AMD EPYC, Intel Xeon).", "r²SCAN response to a field in VASP, 4 runs (97 to 102 atoms): 1,838 to 2,781 s each on 16 vCPUs (AMD EPYC, Intel Xeon).", "r²SCAN+rVV10 force constants in VASP, 4 runs (97 to 102 atoms): 1,444 to 3,724 s each on 16 vCPUs (AMD EPYC).", "r²SCAN+rVV10 elastic constants in VASP, 6 runs (97 to 102 atoms): 2,029 to 3,920 s each on 16 vCPUs (AMD EPYC, Intel Xeon).", "HSE06 levels in VASP, 4 runs (97 to 102 atoms): 193 to 536 s each on 16 vCPUs (AMD EPYC).", "r²SCAN optical spectrum in VASP, 4 runs (97 to 102 atoms): 761 to 1,606 s each on 16 vCPUs (AMD EPYC)."]}